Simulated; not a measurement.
{"formula": "VRh", "space_group": "Cmmm", "property": "electron–phonon coupling and superconductivity", "method": {"name": "An attempt at harmonic phonons and their coupling to the electrons by linear response in r²SCAN, without spin–orbit coupling, and then at the isotropic Eliashberg equations, with an assumed μ* of 0.13, the conventional value (arXiv:cond-mat/9604124), which we take at the phonons' root mean square energy", "program": "dft", "known_error": "In our tests on 39 superconductors it gave 0.3 to 5.5 times the measured transition temperature, and typically 1.3 times, on 20 its λ was typically 1.5 times the value inferred from experiment, and a few metals that hardly superconduct, or don't, got transitions of up to 12 K."}, "caution": "Some of these results are doubtful; see the notes after them.", "structure": {"cell": {"a": 5.744, "b": 6.7, "c": 2.793}, "sites": [["V", "4g", 0.2055, 0, 0], ["Rh", "4j", 0, 0.2836, 0.5]], "relaxed_in": "r²SCAN", "starting_structure": "a calculated one from the Materials Project"}, "values": {"electron_phonon_coupling_lambda": null, "superconducting_temperature_K": null}, "ground_state": {"method": "r²SCAN", "program": "dft", "energy_above_hull_meV_per_atom": 0, "magnetic_order": "antiferromagnetic", "kind_of_order_is_decided_in_this_method": false}, "notes_on_the_results": {"notes": ["No value is given. The ground state has moments, which a run in PBEsol didn't keep, and this calculation is of the crystal without them.", "The run's numbers follow all the same. They may be far off.", "The DFT code relaxed the crystal again in r²SCAN, where its volume is 0.4% smaller. Linear response gave its harmonic phonons and their coupling to the electrons, on a mesh that stands for a supercell 11 Å wide. The electrons' smearing of 0.4 eV, with which the phonons were calculated, can hide a weak charge-density wave. For the sums over the Fermi surface, the phonons and their coupling were interpolated onto a much denser mesh.", "Coupling: λ = 0.25, with 0.48 states per eV per atom at r²SCAN's Fermi level. The phonons that couple have a logarithmic mean of 19.6 meV and a root mean square of 22.5 meV, so λ⟨ω²⟩ = 127 meV². That product goes inversely as the mass of the atoms that move, so it weighs light atoms most, and compares the strength of scattering only between crystals of like masses. The highest phonon is 45.4 meV.", "Phonons under 20.7 meV give half of λ. By wavevector, the 31% of the zone that couples most strongly gives half. The three lowest of the 12 branches give 37%. By the atoms that move, V gives 0.12 and Rh gives 0.13.", "Transition: the isotropic Eliashberg equations give none down to 0.1 K with an assumed repulsion of μ* = 0.13, or even 0.10.", "The coupling makes the electrons 1 + λ = 1.25 times as heavy, and with that their heat capacity over the temperature is γ = 2.81 mJ/(mol K²) per formula unit. The bands alone give a plasma energy of E = 3.8 eV and a Fermi speed of v = 0.40 × 10⁶ m/s, in the mean over directions. With no isotropic transition, no gap, penetration depth or coherence length is given.", "With an eighth of the points on the mesh for the Fermi surface, λ comes out within 1%. The full mesh's density of states is within 3% of the converged one. The phonons' own mesh wasn't refined. At q = (0, 1, 0), q = (0, 1, 0.5), q = (0.5, 0.5, 0) and q = (0.5, 0.5, 0.5) in the reciprocal axes of the cell that is given, where a distortion would double the primitive cell, the phonons are merely interpolated, so an instability there could be missed.", "The remaining notes are on the crystal's structure and ground state.", "The magnetic order is undecided, since the lowest states are too close to rank with confidence. DFT often gives a metal weak moments that the real one lacks, so this one's may not be real."]}, "run_times": {"this_property": ["r²SCAN single point (4 atoms, 168 k-points): 8 s on 4 vCPUs (AMD EPYC).", "r²SCAN relaxation (4 atoms, 686 k-points, 7 steps): 16 s on 4 vCPUs (AMD EPYC).", "r²SCAN relaxation (4 atoms, 4,000 k-points, 4 steps): 18 s on 16 vCPUs (AMD EPYC).", "r²SCAN DFPT electron–phonon coupling with its ground state, Boltzmann resistivity and Eliashberg equations (4 atoms, 972 k-points, 36-point q-mesh, 18,432-point fine k- and q-mesh): 29 min on 60 vCPUs (AMD EPYC).", "Together these used 29 vCPU-hours."]}}